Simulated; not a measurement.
{"formula": "Tl2Sm2NpS6", "space_group": "C2/m", "property": "relaxed structure and formation energy", "method": {"name": "r²SCAN+rVV10", "program": "our DFT code", "known_error": "On compounds of Pa to Cm in our tests, with or without rVV10, it missed over 50 measured formation enthalpies by 0.07 to 0.08 eV per atom and 147 volumes by 2.2% on average."}, "notes": ["A learned potential took the relaxation's first steps, and DFT finished it. No distortion of lower symmetry was looked for, except any that an order of spins or orbitals brings, so the crystal may be unstable against one.", "The values with spin–orbit coupling rest on a further run, with no atom moved and the spins started along c. All the others leave it out. With Pa to Cm we haven't tested the coupling's effect on the formation energy against measurement, and it can differ much between functionals and between programs.", "The hull is built from a list of measured and predicted phases of these elements, in the same method. Most of those were relaxed by a learned potential and then loosely by DFT, which in a few left the potential's cell as it was.", "A label such as S1 counts that element's sites, in the structure's order.", "Our list of phases has no other structure of this formula, so none was compared.", "Sm is calculated as trivalent, with its 4f electrons held in the core, so their moment and levels are left out. Its PAW file is pslibrary's, regenerated with an added f projector that was set by agreement with VASP.", "Holding 4f in the core leaves false steps in formation energy from one lanthanide to the next. The energy above the hull mostly cancels these steps. A frozen 4f shell overstates the lanthanides' contraction. In our r²SCAN tests against measured cells, insulators' volumes were typically 2% too large with Pr or Nd and 1 to 2% too small with Dy to Tm, against 0.5% too large with Y, La or Lu. Sm's empty 4f level may really lie below the conduction band, and narrow the gap.", "A partly filled 5f shell has several states in r²SCAN, and a calculation can end in one that is up to 0.1 eV per atom above the lowest, with another gap and another ranking of the magnetic orders.", "The moments on neptunium are the spins alone, without the orbital moment, which opposes the spin and is usually as large or larger. The real moments on neptunium, and their order, may be quite different, or they may vanish.", "Neptunium has no stable isotope, so this crystal is radioactive.", "In our tests on compounds of Th, Pa and U, spin–orbit coupling's change in the formation energy was up to 0.08 eV per atom more positive in VASP than in our DFT code.", "With spin–orbit coupling a gap in r²SCAN+rVV10 is usually too narrow, so it needn't be nearer the real one than the gap without.", "Its values with spin–orbit coupling are our DFT code's without it, plus the changes that VASP finds in r²SCAN, since our DFT code can't add it with our PAW files that hold 4f electrons in the core.", "r²SCAN+rVV10 can choose the wrong magnetic order, or give one to a crystal that really has none."], "structure": {"cell": {"a": 7.025, "b": 12.147, "c": 7.786, "beta": 107.87}, "sites": [["Tl", "4g", 0, 0.1697, 0], ["Sm", "4h", 0, 0.3337, 0.5], ["Np", "2c", 0, 0, 0.5], ["S", "4i", 0.252, 0, 0.2988], ["S", "8j", 0.2282, 0.1622, 0.6992]], "relaxed_in": "r²SCAN+rVV10", "before_relaxation": {"source": "a calculated one from the Alexandria database", "space_group": "C2/m", "cell": {"a": 7.074, "b": 12.221, "c": 7.907, "beta": 107.66}, "sites": [["Tl", "4g", 0, 0.1691, 0], ["Sm", "4h", 0, 0.3336, 0.5], ["Np", "2c", 0, 0, 0.5], ["S", "4i", 0.2512, 0, 0.3029], ["S", "8j", 0.2259, 0.162, 0.6954]]}}, "values": {"formation_energy_eV_per_atom": -1.718, "energy_above_hull_meV_per_atom": 44, "band_gap_eV": 1.33, "gap_is_direct": false, "least_direct_gap_eV": 1.36, "density_g_per_cm3": 5.98, "volume_Å3_per_atom": 28.74, "magnetic_order_without_4f_moments": "antiferromagnetic", "kind_of_order_is_decided_in_this_method": true, "net_moment_without_4f_moments_μB_per_formula_unit": 0.0, "formation_energy_with_spin_orbit_eV_per_atom": -1.689, "band_gap_with_spin_orbit_eV": 1.21, "dimensions_of_bonding": 3, "is_polar": false, "nearest_neighbours_Å": {"Np–S": 2.7, "Sm–S": 2.79, "Tl–S": 3.2}, "neighbours": {"Tl": "6 S (2 at 3.20, 2 at 3.22 and 2 at 3.25 Å) [TlS₆ octahedron, angles 75 to 103°]", "Sm": "6 S (2 at 2.79 and 4 at 2.81 Å) [SmS₆ octahedron, angles 83 to 95°]", "Np": "6 S (2 at 2.70 and 4 at 2.71 Å) [NpS₆ octahedron, angles 87 to 93°]", "S1": "1 Np at 2.70 Å, 2 Sm at 2.81 Å and 2 Tl at 3.20 Å", "S2": "1 Np at 2.71 Å, 2 Sm at 2.79 and 2.81 Å and 2 Tl at 3.22 and 3.25 Å"}, "lowest_mixture_of_other_formulas": [{"formula": "Sm2NpS5", "space_group": "Pnma", "share_of_atoms": 0.485, "formation_energy_eV_per_atom": -2.241, "structure_is_by_analogy": true}, {"formula": "Tl4NpS4", "space_group": "C2/m", "share_of_atoms": 0.273, "formation_energy_eV_per_atom": -0.96, "structure_is_from": "Alexandria"}, {"formula": "TlSmS2", "space_group": "R-3m", "share_of_atoms": 0.242, "formation_energy_eV_per_atom": -1.707, "structure_is_from": "the Materials Project"}], "energy_above_that_mixture_meV_per_atom": 44}, "notes_on_the_results": {"notes": ["Through its 6 S, Tl shares edges with 3 Tl, 4 Sm and 2 Np, and corners with 4 Sm and 2 Np. Through its 6 S, Sm shares edges with 4 Tl, 3 Sm and 3 Np, and corners with 4 Tl. Through its 6 S, Np shares edges with 4 Tl and 6 Sm, and corners with 4 Tl.", "The formation energy is relative to hcp Tl, rhombohedral Sm, α-Np and orthorhombic S₈.", "Its gap is called direct or indirect in the zone of the magnetic cell, which is twice as large as the crystal's primitive cell and folds its bands. r²SCAN puts the filled 5f levels of neptunium too high and the empty ones too low, so the real gap may be much wider than r²SCAN's.", "In VASP's r²SCAN, the gap with spin–orbit coupling is 1.17 eV, against 1.29 eV without it. Its band edges weren't searched for again with spin–orbit coupling, so its gap with that may be too wide."]}, "run_times": {"relaxation_and_ground_state": ["The learned potential PET-OMat, first guess at the structure, which DFT may not use (11 atoms): 7 s on 4 vCPUs (Intel Xeon).", "Our DFT code, r²SCAN+rVV10 single point, 7 runs (11 atoms): from 29 s (30 k-points, light settings) to 1.8 min (30 k-points, spin-polarised) on 4 vCPUs (Intel Xeon), summing to 6.2 min.", "Our DFT code, r²SCAN+rVV10 single point, 5 runs (22 atoms, spin-polarised, light settings): from 12 s (16 k-points) to 71 s (18 k-points) on 16 vCPUs, summing to 3.1 min.", "Our DFT code, r²SCAN+rVV10 relaxation, 4 runs (spin-polarised): from 69 s (11 atoms, 135 k-points, 2 steps) to 5.3 min (22 atoms, 18 k-points, 5 steps) on 16 vCPUs (Intel Xeon), summing to 14 min.", "Our DFT code, r²SCAN+rVV10 single point with band energies, 3 runs (22 atoms, 72 k-points, spin-polarised): from 3.1 min (bands at 60 k-points) to 5.5 min (bands at 17 k-points) on 16 vCPUs, summing to 12 min."]}}